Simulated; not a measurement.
{"formula": "HfNiSi", "space_group": "Pnma", "property": "Seebeck coefficient against doping and temperature", "of": {"carriers": "holes"}, "method": {"name": "Boltzmann equation at a constant relaxation time, on HSE06's bands with spin–orbit coupling, as our own script fitted them to its levels and r²SCAN's", "program": "The DFT code and BoltzTraP2 26.3.1", "known_error": "In our tests on five undoped semimetals at 300 K, it had the wrong sign in two, and missed the measured coefficients by 8 to 79 μV/K, while it gave another, Fe₂VAl, a false gap of about 1 eV. In later tests with the DFT code on ScAs and WSi₂, whose bands overlap by over 1 eV, it had the right signs, and missed their small coefficients by up to 7 μV/K. Our only test on a doped crystal whose bands overlap by over 0.1 eV in r²SCAN was Cu₃SbSe₄, which is really a semiconductor, and there it missed measured coefficients by up to 370 μV/K."}, "notes": ["BoltzTraP2 interpolated the bands from 775 k-points that symmetry leaves distinct, and misses further points near the edges by about 3 meV.", "Each mass is that of one parabolic band with as many holes and the same conductivity or Seebeck coefficient. Those are of the holes alone, and count the undoped crystal's own among them.", "The values without an axis are for grains of all orientations side by side.", "While one sign of carrier conducts, the coefficient depends on how the relaxation time changes with energy, and not on its length. The second set of values has scattering in proportion to the density of states, which in doped crystals missed measurements by more, nearly always falling short, and sometimes had the wrong sign. Among undoped semimetals it had the measured sign in CoSi, NbP, NbAs, TaAs and ScAs, but on r²SCAN's bands not in Fe₂VAl.", "Doping only moves the Fermi level in the static crystal's bands, which is crude at 10²¹ per cm³. Phonon drag and polarons are left out, and whether the crystal can be so doped or so heated isn't calculated."], "caution": "Some of these results are doubtful; see the notes after them.", "values": {"net_doping_per_cm3": [1e+18, 1e+19, 1e+20, 1e+21], "seebeck_coefficient_microvolt_per_K": {"300 K": [-30, -30, -22, 28], "600 K": [-34, -33, -18, 49], "900 K": [-36, -35, -23, 49]}, "seebeck_coefficient_with_scattering_by_density_of_states_microvolt_per_K": {"300 K": [-14, -14, -10, -10], "600 K": [-10, -11, -13, -24], "900 K": [-8, -9, -12, -31]}, "seebeck_coefficient_by_axis_microvolt_per_K": {"a": {"300 K": [21, 22, 24, 14], "600 K": [33, 33, 39, 28], "900 K": [21, 22, 28, 37]}, "b": {"300 K": [-40, -40, -30, 33], "600 K": [-40, -39, -22, 59], "900 K": [-29, -28, -16, 62]}, "c": {"300 K": [-59, -60, -69, 38], "600 K": [-84, -84, -74, 61], "900 K": [-96, -95, -84, 40]}}, "conductivity_over_relaxation_time_1e18_per_ohm_m_s": {"300 K": [26, 26, 23, 46], "600 K": [29, 28, 27, 43], "900 K": [34, 34, 33, 41]}, "conductivity_over_relaxation_time_by_axis_1e18_per_ohm_m_s": {"a": {"300 K": [20, 21, 22, 44], "600 K": [22, 23, 24, 41], "900 K": [26, 26, 27, 38]}, "b": {"300 K": [34, 33, 28, 64], "600 K": [38, 38, 36, 59], "900 K": [46, 45, 45, 58]}, "c": {"300 K": [24, 23, 17, 30], "600 K": [25, 25, 21, 27], "900 K": [30, 30, 28, 28]}}, "undoped_seebeck_coefficient_microvolt_per_K": {"300 K": -30, "600 K": -34, "900 K": -36}, "undoped_seebeck_coefficient_with_scattering_by_density_of_states_microvolt_per_K": {"300 K": -14, "600 K": -10, "900 K": -8}, "undoped_seebeck_coefficient_by_axis_microvolt_per_K": {"a": {"300 K": 21, "600 K": 33, "900 K": 21}, "b": {"300 K": -40, "600 K": -40, "900 K": -29}, "c": {"300 K": -59, "600 K": -84, "900 K": -96}}, "undoped_conductivity_over_relaxation_time_1e18_per_ohm_m_s": {"300 K": 26, "600 K": 29, "900 K": 34}, "undoped_conductivity_over_relaxation_time_by_axis_1e18_per_ohm_m_s": {"a": {"300 K": 20, "600 K": 22, "900 K": 26}, "b": {"300 K": 34, "600 K": 38, "900 K": 46}, "c": {"300 K": 24, "600 K": 25, "900 K": 30}}, "undoped_carriers_of_each_sign_per_cm3": {"300 K": 1.1e+20, "600 K": 1.6e+20, "900 K": 2.8e+20}, "fermi_level_below_the_valence_band_top_eV": {"300 K": [0.2, 0.2, 0.24, 0.44], "600 K": [0.21, 0.21, 0.24, 0.42], "900 K": [0.23, 0.23, 0.24, 0.4]}, "conductivity_mass_in_electron_masses": {"300 K": [0.29, 0.29, 0.33, 0.61], "600 K": [0.36, 0.36, 0.39, 0.67], "900 K": [0.49, 0.5, 0.52, 0.77]}, "seebeck_mass_in_electron_masses": {"300 K": [0.42, 0.42, 0.48, 0.94], "600 K": [0.56, 0.57, 0.62, 0.95], "900 K": [0.73, 0.73, 0.76, 0.96]}, "highest_power_factor_over_relaxation_time_1e10_W_per_m_K2_s": {"300 K": 5.4, "600 K": 10, "900 K": 9.9}, "doping_at_that_power_factor_per_cm3": {"300 K": 6e+20, "600 K": 9e+20, "900 K": 1e+21}, "seebeck_coefficient_at_that_power_factor_microvolt_per_K": {"300 K": 40, "600 K": 50, "900 K": 49}, "overlap_of_these_bands_eV": 0.31}, "structure": {"cell": {"a": 6.393, "b": 3.771, "c": 7.18}, "sites": [["Hf", "4c", 0.0166, 0.25, 0.1856], ["Ni", "4c", 0.1399, 0.25, 0.5616], ["Si", "4c", 0.2725, 0.25, 0.8859]], "relaxed_in": "r²SCAN", "starting_structure": "a calculated one from the Materials Project"}, "ground_state": {"method": "r²SCAN", "program": "dft", "energy_above_hull_meV_per_atom": 0, "magnetic_order": "none"}, "notes_on_the_results": {"notes": ["The bands are r²SCAN's, corrected by a fit to HSE06's own levels at 54 k-points. Near the edges the fit misses a point that is left out of it by about 9 meV, on average.", "The bands have an overlap of 0.31 eV, against an overlap of 0.30 eV in r²SCAN with spin–orbit coupling. A narrow gap or an overlap can change much with the method, and these results with it.", "Within 0.3 eV of their top, the valence bands have maxima at a point near k = (0.47, 0, 0) (2 valleys). Here k is in the reciprocal axes of the conventional cell. Valleys with a barrier of under 15 meV between them count as one.", "If the real crystal has a gap, even HSE06 may leave it too narrow or closed, since the structure was relaxed without one, which can move the bonds that set it.", "The undoped crystal's own electrons and holes change the coefficient by 10 μV/K or more up to 10²⁰ per cm³ at 300 K, up to 10²⁰ at 600 K and up to 10²¹ at 900 K, and the second set's often at heavier doping and lower temperature too. Those values, of which some even have their sign reversed, hang on the overlap, and on giving electrons and holes the same relaxation time.", "The undoped values hang on the overlap, and the coefficient above all on the assumption that electrons and holes have the same relaxation time.", "The highest power factor is sought among the dopings of 10¹⁷ to 10²¹ per cm³ that give the coefficient the carriers' own sign, and leave the Fermi level within 0.5 eV of the overlap. At 900 K it is still rising at one of those limits. At 300, 600 and 900 K its coefficient is under 100 μV/K in size, so the carriers' own conduction of heat would leave a poor thermoelectric.", "The remaining notes are on the crystal's structure and ground state.", "Learned potentials relaxed some other structures of this formula and put them higher, and DFT didn't calculate them, so one may still be lower."]}, "run_times": {"this_property": ["r²SCAN+SOC single point with band energies, 17 runs (12 atoms, 320 k-points): from 32 s (bands at 12 k-points) to 51 s (bands at 69 k-points) on 16 vCPUs (AMD EPYC), summing to 12 min.", "Gaussian-process model of a hybrid's correction to the bands, 4 runs: 2 to 3 s each on 4 vCPUs (AMD EPYC), summing to 9 s.", "HSE06+SOC single point with band energies, 7 runs (12 atoms, 45 k-points, bands at 6 k-points, light settings): 91 s to 2.1 min each on 32 vCPUs (AMD EPYC), summing to 12 min.", "BoltzTraP2, band interpolation and Boltzmann transport (12 atoms, 10 bands, 775 irreducible k-points): 24 s on 4 vCPUs (AMD EPYC).", "BoltzTraP2, band interpolation and search for valleys (12 atoms, 10 bands, 775 irreducible k-points): 20 s on 4 vCPUs (AMD EPYC).", "Together these used 9.9 vCPU-hours."]}}